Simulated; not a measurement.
{"title": "F• breaking the last C–Si back bond of (*Si)CF₃, from the C side, on Si(100)-(2×1), with one F on each dimer atom (after 2 F₂)", "sort": "a radical's attack on the last back bond", "process": "chemical etching, by neutral molecules or atoms in a vacuum, with no ions, light or solvent", "equation": "(*Si)CF₃ + F(g) → *Si• + CF₄(g)", "notation": "A star marks an atom that is bound to the rest of the solid, a dot a dangling bond, and (g) one molecule or atom in the gas.", "surface": "Si(100)-(2×1), with one F on each dimer atom. C took the place of the reacting Si atom. The surface had already been through (*Si)₂(*SiF)CF + F₂(g) → (*Si)₂CF₂ + *SiF₂. Then came (*Si)₂CF₂ + F₂(g) → (*Si)CF₃ + *SiF. Each earlier step gave the lowest such product that a search found, whatever its barrier.", "molecules": ["F, fluorine atom"], "series": [{"series": "A radical breaks one of a surface atom's bonds (the etchant: F; the surface: Si(100)-(2×1), with one F on each dimer atom; the site: 1; the bond: to *Si (a back bond); the atom's end groups: F₃; the atom's bonds to the solid: 1; the atom that the radical attacks: the reacting one; the earlier steps: 2 × F₂)", "what_changes": "the reacting element", "here": "C"}, {"series": "A radical breaks one of a surface atom's bonds (the etchant: F; the surface: Si(100)-(2×1), with one F on each dimer atom; the site: 1; the atom's end groups at first: F; the atom that the radical attacks: the reacting one; the reacting element: C; the kind of bond: one to the solid; the earlier steps' gas: F₂)", "what_changes": "the number of earlier steps on that atom, and where an atom has unlike bonds the one that breaks", "here": "2, (*Si)CF₃, bond to *Si (a back bond)"}, {"series": "A radical breaks one of a surface atom's bonds (the etchant: X; the surface: Si(100)-(2×1), with one X on each dimer atom; the site: 1; the bond: to *Si (a back bond); the atom's end groups: X₃; the atom's bonds to the solid: 1; the atom that the radical attacks: the reacting one; the earlier steps: 2 × X₂; the reacting element: C)", "what_changes": "the halogen X", "here": "F"}], "method": {"slab": "The slab was cut from the bulk crystal, with 7 atomic layers and an H-capped back. The lowest 2 layers and their H are held. For this record DFT relaxed all but the 32 held atoms of the slab's 84 (Si₅₅CH₁₆F₁₂), in a periodic cell of 10.87 by 10.87 Å at 90° (1.18 nm²) that is 25 Å high.", "dft": "Plane-wave PAW DFT, with a cutoff of 570 eV (around which the plane waves fade out), a 2×2 mesh of k-points shifted from Γ by 0.5 and 0.5 of a step, Gaussian smearing of 0.01 eV and a dipole correction. Each gas is one molecule in a box, at the same cutoff. Structures were converged on r²SCAN+rVV10's own forces, to 0.03 eV/Å unless a doubt says otherwise, by our optimiser, in which a learned potential only chooses the next point. Each energy is then a single point with a search for lower electronic states, magnetic ones included. The values in HSE06-D3(BJ), rev-vdW-DF2 and RPBE are such single points on r²SCAN+rVV10's structures, and not those methods' own minima or saddles. RPBE has no dispersion term, so can put a state that dispersion binds, as it does a large adsorbed molecule, far too high.", "search": "Paths were searched with the potential PET-MAD (PET-MAD-S 1.6, learned from r²SCAN without spin), with D3(BJ) added. From 1 choice of reacting atoms it relaxed 95 poses with the bonds half made, tried to climb from 2 of them to saddles, and drove the bonds from 10 other starts, and found 10 paths, repeats included. One of the lowest paths was then tried in DFT. A path, or another reaction altogether, may exist. Beside those counts, a second search from 21 new starts, with another learned potential, offered DFT no further path. Paths that begin after some other reaction were refused. The lowest product was also sought by a second search, from new starts. In a further try DFT led the etchant to the bond along 5 open lines, which PET-MAD had helped to choose. On a line, one of the etchant's atoms was held near points 0.2 Å apart while the rest relaxed roughly, and was then let go. Saddles were sought freely from the humps of any line that ended as asked. Of 5 starts, 4 gave the step's new bonds with no other change, and 1 took the etchant to another atom or bond. That gave no whole path that could be used.", "zero_point_terms": "They are harmonic, from the vibrations of 9 atoms at and around the reacting bonds, with all the others held.", "warnings": "The optimiser's points go through the program's interface for dynamics, which can warn of a trajectory's energy whenever the search jumps to an unrelated structure. A real change of electronic state at a given structure shows against its single point, and is then listed as a doubt."}, "known_errors": ["For five abstractions of H from silanes and germane by H or Br atoms in the gas, whose measured activation energies are 0.03 to 0.22 eV, r²SCAN+rVV10 and HSE06-D3(BJ) gave no barrier, and CCSD(T) on r²SCAN+rVV10's paths was 67% too low, so all missed our mark. The highest step of one atom's removal didn't predict the measured activation energies of eight whole etches of Si and SiO₂, and missed our mark. Three of those, all by halogens or their atoms, had a stage for which no path to a stable product was found, and the other five were off by 0.8 eV on average (about 80%).", "In a random 44 steps with a whole barrier, a harder search from another seed moved that by a mean 0.04 eV (3%), and lowered no highest saddle by over 0.05 eV, but in two it found only a barrier 0.3 or 0.5 eV (5 or 48%) higher. Of eight with a partial or stray path, it lowered one by 1.05 eV (75% of those barriers' mean). Of 11 with no barrier, it gave a saddle in one. ", "Energies are electronic ones, extrapolated to no smearing, with no zero-point, thermal or entropy terms and no spin–orbit coupling. They hold for this slab and coverage, and the slab's size wasn't varied for this case.", "A surface that earlier steps prepared may not be in its lowest form. ", "So the lack of a path doesn't show that this step is hard.", "The earlier steps leave the group in a pit, where its neighbours' new atoms can press on it, and its leaving relieves that strain. "], "doubts": ["Semilocal DFT spreads an unpaired electron too widely, which usually lowers a radical's barriers, and can remove them.", "Some of these results are doubtful; see the notes after them."], "reacting_bonds": {"mechanism_searched": "The radical binds to the reacting C atom, and the bond parts. An attack on the bond's other atom is another step.", "where_the_product's_search_began": "directly", "bonds_to_form": ["C49–F85"], "bonds_to_break": ["C49–Si48"]}, "outcome": "No path for this step was found, so the barrier is unknown. The search ended thus: “The etchant had already reacted where the path began.” The product is the lowest that a separate search with the potential found, relaxed by DFT. One line along which DFT led the etchant did end with the step's bonds made and parted, though it gave no saddle that leads there. In r²SCAN+rVV10 its rough points rose by up to 1.25 eV, and its top lay at +1.04 eV from the reactants apart. So from that line's start the barrier is probably no higher than that rise.", "values": [{"quantity": "barrier", "definition": "No path was found.", "eV": null}, {"quantity": "adsorption energy", "definition": "The energy of the adsorbed complex less that of the reactants apart. It's negative where the gas binds, before it reacts. Only places near the reacting sites were searched.", "eV": {"r²SCAN+rVV10": -0.19, "HSE06-D3(BJ)": -0.01, "rev-vdW-DF2": -0.44, "RPBE": -0.28}, "agreement": "The slab's 3 methods with dispersion agree on the sign, and span 0.43 eV, or 226% of r²SCAN+rVV10's value. RPBE, without dispersion, has the same sign as r²SCAN+rVV10.", "zero_point_term_to_add_eV": {"r²SCAN+rVV10": 0.0}}, {"quantity": "reaction energy", "definition": "The energy of the products apart less that of the reactants apart. It's negative where the step releases energy.", "eV": {"r²SCAN+rVV10": -3.17, "HSE06-D3(BJ)": -3.38, "rev-vdW-DF2": -3.4, "RPBE": -3.95}, "agreement": "The slab's 3 methods with dispersion agree on the sign, and span 0.23 eV, or 7% of r²SCAN+rVV10's value. RPBE, without dispersion, has the same sign as r²SCAN+rVV10.", "zero_point_term_to_add_eV": {"r²SCAN+rVV10": 0.07}}], "states": {"about": "All of these are r²SCAN+rVV10's, unless a key names another method. An atom's number is its place in the cell, and a bonded neighbour is any atom within about 1.3 times the sum of the covalent radii, which at a saddle can be a mere contact. Energies count from the surface before the step, with any arriving gas far away. Bader's charges are left out where their basins were doubtful, and on a slab with covalent bonds between like atoms, where their signs can mislead. Löwdin's are on another scale, and are too positive by the electrons that their orbitals miss, as their mean shows. Atoms' moments are Hirshfeld's. A slab's gap and edges are those of the whole thin slab at its k-points, surface states and underside included, so they aren't the material's own. Those points omit Γ, so they can overstate even the slab's gap, and serve only to compare states. Where a molecule has no bound empty level, its LUMO is a state of its box. The dipole is the whole cell's, and is positive where its positive end is on top.", "in_order": [{"state": "the surface before the step", "is": "a minimum", "lengths_Å": {"C49–Si48": 1.98}, "bonded_neighbours_Å": {"Si48": "C49 1.98, Si33 2.36, Si56 2.36, Si36 2.40", "C49": "F83 1.33, F73 1.37, F81 1.37, Si48 1.98"}, "loewdin_charges_e": {"Si48": 0.23, "C49": 0.69, "mean of all atoms": 0.05}, "gap_eV": {"r²SCAN+rVV10": 1.59, "HSE06-D3(BJ)": 2.05}, "band_edges_from_the_vacuum_eV": {"r²SCAN+rVV10": {"highest_filled": -6.82, "lowest_empty": -5.23}, "HSE06-D3(BJ)": {"highest_filled": -7.21, "lowest_empty": -5.16}}, "dipole_e_Å": -1.04}, {"state": "the arriving gas", "is": "an atom of F", "bonded_neighbours_Å": {"F85": "none"}, "loewdin_charges_e": {"F85": 0.0, "mean of all atoms": 0.0}, "moments_muB": {"molecule": 1.0, "F85": 1.0}}, {"state": "the adsorbed complex", "is": "a minimum off the path, the lowest that was found with the gas whole, which may lie at another site", "energy_eV": -0.19, "lengths_Å": {"F85–F83": 2.64, "F85–F73": 2.74}, "bonded_neighbours_Å": {"F73": "C49 1.33", "F83": "C49 1.36", "F85": "none"}, "loewdin_charges_e": {"F73": -0.19, "F83": -0.23, "F85": -0.18, "mean of all atoms": 0.04}, "moments_muB": {"cell": 1.0, "F85": 0.81}, "gap_eV": {"r²SCAN+rVV10": 0.01, "HSE06-D3(BJ)": 0.13}, "dipole_e_Å": -1.43}, {"state": "the surface after the step", "is": "a minimum", "bonded_neighbours_Å": {"Si48": "Si36 2.32, Si56 2.33, Si33 2.34"}, "loewdin_charges_e": {"Si48": 0.04, "mean of all atoms": 0.05}, "moments_muB": {"cell": 1.0, "Si48": 0.53}, "gap_eV": {"r²SCAN+rVV10": 0.92, "HSE06-D3(BJ)": 1.27}, "band_edges_from_the_vacuum_eV": {"r²SCAN+rVV10": {"highest_filled": -6.4, "lowest_empty": -5.48}, "HSE06-D3(BJ)": {"highest_filled": -6.68, "lowest_empty": -5.41}}, "dipole_e_Å": -0.96}, {"state": "the leaving gas", "is": "a molecule of CF₄", "lengths_Å": {"C49–F85": 1.32}, "bonded_neighbours_Å": {"C49": "F73 1.32, F81 1.32, F83 1.32, F85 1.32", "F85": "C49 1.32"}, "loewdin_charges_e": {"C49": 1.2, "F85": -0.23, "mean of all atoms": 0.06}, "homo_lumo_gap_eV": {"r²SCAN+rVV10": 10.79, "HSE06-D3(BJ)": 11.87}}]}, "structures": {"about": "Positions in Å of the reacting groups and the atoms that hold them, with the vacuum along +z. The minima and saddles are r²SCAN+rVV10's. The slab is periodic in its plane, so two bonded atoms may be printed a cell apart.", "the surface before the step": "Si33 -0.08 5.41 12.43; Si36 2.74 2.85 12.42; Si48 1.18 3.99 13.83; C49 1.29 5.12 15.45; Si56 0.39 2.07 14.95; F73 1.56 6.45 15.25; F81 0.01 5.12 15.94; F83 2.09 4.69 16.42", "the surface after the step": "Si33 -0.02 5.44 12.45; Si36 2.74 2.74 12.29; Si48 1.31 3.94 13.67; Si56 0.49 2.20 14.97"}, "notes_on_the_results": {"doubts": ["One of the potential's lowest adsorbed complexes reacted as DFT relaxed it, by this step or another, so there may be a way with no barrier."]}, "run_times": ["r²SCAN+rVV10 relaxation, with the learned potential PET-MAD choosing the steps, 15 runs (80 to 85 atoms): 41 to 4,222 s each on 16 vCPUs (AMD EPYC, Intel Xeon).", "r²SCAN+rVV10 single point, with a search for lower electronic states, 17 runs (80 to 85 atoms): 57 to 600 s each on 16 vCPUs (AMD EPYC, Intel Xeon).", "search for the lowest product with the learned potential PET-MAD and D3(BJ), 3 runs (82 to 85 atoms): 78 to 217 s each on 16 vCPUs (AMD EPYC).", "r²SCAN+rVV10 relaxation of a molecule in the DFT code, with the learned potential PET-MAD choosing the steps, 4 runs (1 to 5 atoms): 16 to 97 s each on 8 vCPUs (AMD EPYC, Intel Xeon).", "r²SCAN+rVV10 single point of a molecule in the DFT code, with a search for lower electronic states, 4 runs (1 to 5 atoms): 18 to 58 s each on 8 vCPUs (AMD EPYC, Intel Xeon).", "relaxations with the learned potential PET-MAD and D3(BJ) (84 atoms): 290 s on 8 vCPUs (Intel Xeon).", "search for the step's paths with the learned potential PET-MAD and D3(BJ), 2 runs (85 atoms): 787 to 1,005 s each on 16 vCPUs (AMD EPYC, Intel Xeon).", "starts for a second search with the learned potential PET-MAD and D3(BJ), 2 runs (85 atoms): 207 to 297 s each on 8 vCPUs (AMD EPYC).", "searches for saddles and their ends with a learned potential, and not DFT, 2 runs (85 atoms): 63 to 116 s each on one shared H100.", "r²SCAN+rVV10 search for saddles and their ends in the DFT code, with the learned potential PET-MAD choosing the steps, 2 runs (85 atoms): 2,530 to 11,272 s each on 16 vCPUs (Intel Xeon).", "first guesses at the step's saddles with the learned potential PET-MAD and D3(BJ) (85 atoms): 171 s on 16 vCPUs (AMD EPYC).", "relaxations with a learned potential, and not DFT (80 atoms): 7 s on one shared H100.", "checks of the proposed structures with the learned potential PET-MAD and D3(BJ) (85 atoms): 41 s on 8 vCPUs (AMD EPYC).", "rev-vdW-DF2 single point of a molecule in the DFT code, with a search for lower electronic states, 2 runs (1 to 5 atoms): 17 to 54 s each on 8 vCPUs (AMD EPYC, Intel Xeon).", "RPBE single point of a molecule in the DFT code, with a search for lower electronic states, 2 runs (1 to 5 atoms): 8 to 26 s each on 8 vCPUs (AMD EPYC, Intel Xeon).", "HSE06-D3(BJ) single point of a molecule in the DFT code, with a search for lower electronic states, 2 runs (1 to 5 atoms): 10 to 56 s each on 8 vCPUs (AMD EPYC, Intel Xeon).", "rev-vdW-DF2 single point, with a search for lower electronic states, 3 runs (80 to 85 atoms): 38 to 357 s each on 16 vCPUs (AMD EPYC, Intel Xeon).", "RPBE single point, with a search for lower electronic states, 3 runs (80 to 85 atoms): 43 to 412 s each on 16 vCPUs (Intel Xeon).", "HSE06-D3(BJ) single point, with a search for lower electronic states, 3 runs (80 to 85 atoms): 16 to 47 s each on one H100.", "r²SCAN+rVV10 force constants by finite differences in the DFT code, 6 runs (80 to 85 atoms): 511 to 5,148 s each on 16 vCPUs (AMD EPYC 9755, Intel Xeon).", "r²SCAN+rVV10 force constants by finite differences in the DFT code, 2 runs (1 to 5 atoms): 24 to 333 s each on 8 vCPUs (AMD EPYC, Intel Xeon).", "single points on a second search's paths with the learned potential PET-MAD and D3(BJ) (85 atoms): 54 s on 4 vCPUs (Intel Xeon).", "rev-vdW-DF2 single points on 2 structures in the DFT code, with a search for lower electronic states (85 atoms): 311 s on 16 vCPUs (Intel Xeon).", "RPBE single points on 2 structures in the DFT code, with a search for lower electronic states (85 atoms): 275 s on 16 vCPUs (Intel Xeon).", "HSE06-D3(BJ) single points on 2 structures in the DFT code, with a search for lower electronic states (85 atoms): 31 s on one H100.", "single points of a molecule or a capped cluster in HSE06-D3(BJ), ωB97M-V, r²SCAN+rVV10, in a triple-zeta basis, in the DFT code, 3 runs (1 to 28 atoms): 3 to 62 s each on 8 vCPUs (AMD EPYC, Intel Xeon).", "CCSD(T) of a molecule or a capped cluster in a triple-zeta basis, with MP2 in a quadruple-zeta one, in the DFT code, 2 runs (27 to 28 atoms): 170 to 1,122 s each on 32 vCPUs (Intel Xeon).", "CCSD(T) of a molecule or a capped cluster in a triple-zeta basis, with MP2 in a quadruple-zeta one, in the DFT code (1 atoms): 5 s on 8 vCPUs (AMD EPYC).", "search for open lines to the bond with the learned potential PET-MAD and D3(BJ) (85 atoms): 831 s on 16 vCPUs (AMD EPYC).", "r²SCAN+rVV10 search for a direct attack in the DFT code, with the learned potential PET-MAD choosing the steps, 5 runs (85 atoms): 3,196 to 7,693 s each on 16 vCPUs (AMD EPYC, Intel Xeon)."]}